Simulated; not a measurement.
{"formula": "LaAl2", "space_group": "Fd-3m", "property": "the elastic constants, and the bulk, shear and Young's moduli", "method": {"name": "small strains, starting from the crystal as relaxed in rVV10", "program": "VASP 6.6.1", "run_in": "rVV10", "as_run": ["VASP strained the relaxed crystal, in rVV10."], "in_general": "The cell is strained slightly along each independent direction, its atoms are relaxed, and the elastic constants are read from the stresses, in the ground state's own method and magnetic order. The moduli are Hill's means for a dense polycrystal at 0 K. They say how a perfect crystal gives at first, and nothing of when it yields or breaks. Our DFT code, VASP or ABINIT gives the forces and stresses, and our own scripts fit the constants to them. Outside our DFT code they also relax the atoms, and they correct VASP's stress for its cutoff."}, "notes": ["VASP strained the relaxed crystal, in rVV10."], "values": {"bulk_modulus_in_GPa": 69, "shear_modulus_in_GPa": 47, "Young's_modulus_in_GPa": 115}, "structure": {"origin_choice": 2, "cell": {"a": 8.153}, "sites": [["La", "8a", 0.125, 0.125, 0.125], ["Al", "16d", 0.5, 0.5, 0.5]], "relaxed_in": "rVV10", "starting_structure": "a calculated one from the Materials Project"}, "notes_on_the_results": {"notes": ["Elastic constants in GPa (atoms relaxed under strains of about 2%): C₁₁ = 141, C₁₂ = 32.2, C₄₄ = 42.7.", "A polycrystal, by Hill's mean: bulk modulus 68.6 GPa, shear modulus 47.1 GPa, Young's modulus 115 GPa, Poisson's ratio 0.22."]}, "run_times": {"this_calculation": ["The learned potential PET-OMat, finite-difference Hessian to precondition DFT's relaxation, 2 runs (6 atoms): 8 to 9 s each on 4 vCPUs (Intel Xeon).", "VASP, rVV10 relaxation in a fixed cell for the elastic constants, 2 runs (6 atoms, 12×12×12 k-mesh): 4.8 min (2 steps) and 9.4 min (3 steps) on 16 vCPUs (AMD EPYC).", "Together these used 3.8 vCPU-hours."]}}